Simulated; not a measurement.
{"formula": "CaCm2Te4", "space_group": "P2/m", "property": "electric field gradients and quadrupole couplings", "method": {"name": "r²SCAN+rVV10", "program": "dft", "known_error": "In our tests on 74 crystals, none a known magnet or with a U, 83 quadrupole couplings lay typically 10% from the measured ones, but small ones can be far off, and in four salts with nearly degenerate d orbitals Fe's Mössbauer splittings were mostly 1.6 to 3 times too large."}, "notes": ["The gradients are for atoms at rest. Vzz is the tensor's principal value of largest size. A coupling is the size of eQVzz/h, for the isotope's tabulated quadrupole moment Q (Stone, IAEA, INDC(NDS)-0833, 2021). A site's number counts its element's sites in the structure's order.", "Spin–orbit coupling is left out, which can move the gradients at and beside Cm and Te. In our tests it moved some heavy elements' by next to nothing, and Bi's in Bi₂Se₃ by over half.", "The gradients are those of the magnetic state, whose order, uneven filling of the orbitals or slight distortion can give a site a gradient or an asymmetry that the structure's symmetry forbids. Where it makes a site's atoms differ, the largest is given. An NQR line leaves out the hyperfine field of that order, which would split it.", "The remaining notes are on the crystal's structure and ground state.", "Nearly all the compounds of Cm from which the hull is built are copies of like elements' compounds, so a missing competing phase is likelier than usual.", "Without spin–orbit coupling, a narrow gap in r²SCAN+rVV10 of a compound of Sb, Te, Hg or Tl can be too wide as well as too narrow.", "With spin–orbit coupling a gap in r²SCAN+rVV10 is usually too narrow, so it needn't be nearer the real one than the gap without.", "r²SCAN+rVV10 can choose the wrong magnetic order, or give one to a crystal that really has none."], "caution": "Some of these results are doubtful; see the notes after them.", "values": {"sites": {"Ca": {"Vzz_1e21_V_per_m2": -1.02, "asymmetry": 0.09, "Vzz_axis": "towards a neighbouring Te", "isotope": "43Ca", "quadrupole_coupling_size_MHz": 1.0, "highest_NQR_line_MHz": 0.215}, "Cm1": {"Vzz_1e21_V_per_m2": null}, "Cm2": {"Vzz_1e21_V_per_m2": null}, "Te1": {"Vzz_1e21_V_per_m2": 4.16, "asymmetry": 0.32}, "Te2": {"Vzz_1e21_V_per_m2": -6.28, "asymmetry": 0.09}}}, "structure": {"cell": {"a": 7.623, "b": 4.453, "c": 7.674, "beta": 108.37}, "sites": [["Ca", "1a", 0, 0, 0], ["Cm", "1f", 0, 0.5, 0.5], ["Cm", "1g", 0.5, 0, 0.5], ["Te", "2m", 0.2475, 0, 0.7439], ["Te", "2n", 0.2581, 0.5, 0.2486]], "relaxed_in": "r²SCAN+rVV10", "starting_structure": "a calculated one, made by putting other elements into a structure from the Materials Project or the Crystallography Open Database, with its cell estimated from like compounds, by learned potentials and a fit to DFT's volumes"}, "ground_state": {"method": "r²SCAN+rVV10", "program": "dft", "energy_above_hull_meV_per_atom": 39, "magnetic_order": "antiferromagnetic"}, "notes_on_the_results": {"notes": ["In 10²¹ V/m², Vzz comes out as +8.69 (asymmetry 0.12) at Cm1 and −13.4 (asymmetry 0.02) at Cm2. That isn't given as a value, since the f shell may be partly filled, and this calculation can't be relied on for which of its orbitals are filled."]}, "run_times": {"this_property": ["r²SCAN+rVV10 single point with electric field gradients (14 atoms, 105 k-points, spin-polarised): 3.2 min on 16 vCPUs (Intel Xeon)."]}}